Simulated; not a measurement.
{"film": "amorphous In₂O₃", "defect": "one added H", "method": "Plane-wave PAW DFT in VASP 6.6.1, with the potentials In_d, Ga_d_GW, Zn, O and H, at 450 eV, in a periodic amorphous cell of about 72 metal atoms, made self-consistent at the one k-point (¼, ¼, ¼). Each run begins with a rough one in PBEsol, which in a charged cell gives a BRMIX warning, as it starts from neutral atoms. Every run is a single point at a structure that r²SCAN relaxed in our DFT code, in a cell that a learned potential had quenched. A defect's structure is a minimum from a search about one site. It needn't be the lowest there, nor its charge the stable one. The cell has one defect for about 100 O, and a uniform background cancels any charge. Its O are matched to the perfect film's by the least movement, which also names any vacant site, and a distance from the defect is from the nearest of that site and its H. r²SCAN and LAK are meta-GGAs, and HSE06 is a screened hybrid. A shift is a core electron's binding energy, as XPS sees it, less its element's mean in the perfect cell. An initial-state shift has no hole, and is that of the depth of r²SCAN's 1s level, for the metals too. A shift with the hole comes from the cost in total energy of taking an electron from one atom's O 1s, In 3d, Ga 2p or Zn 2p shell and out of the cell, while the valence electrons relax, without spin, and the atoms and the other core electrons are held. That cost less the 1s level's depth is set against its mean over eight O, or two atoms of that metal, drawn at random from the perfect cell, and the difference is added to the initial-state shift. A defect's cell is aligned with the perfect one on the levels of the half of the atoms that lie furthest from the defect. The atoms described are any hydroxyl's O, the nearest metal to any H on metal and, where electrons are trapped, the nearby metal or pair of metals whose spheres gain most s electrons in r²SCAN. Beside an H, those must also match the metals that hold the electrons in our DFT code. If that leaves no O or no metal, the most changed one is added, which is that within 4 Å whose 1s level the defect moves most, up or down. In, Ga and Zn count as bonded to O within 2.65, 2.35 and 2.5 Å, and to H within 2.45, 2.2 and 2.25, and H to O within 1.3.", "film's_making": "The film is modelled by 7 cubic, periodic and stoichiometric cells of 180 atoms, with no surface and no hydrogen of their own. A learned potential cooled each from a melt, at 30 K/ps from 1,900 to 700 K, at no pressure. Most compositions were cooled more slowly, but those like this one then tend to crystallise. 5 more of this film's cells were dropped for beginning to crystallise. r²SCAN relaxed the cells to zero pressure, though a cube keeps a shear stress of about 1 GPa, and aged them: it put a vacancy (neutral, and +2) or a proton at each O, or a hydride beside each metal atom, relaxed, undid that and relaxed again, and kept any form that was over 0.04 eV lower with no O–O or metal–metal bond. A wider search can still find lower ones. A sputtered or ALD film isn't made so, and its structure may differ.", "known_errors": "An initial-state shift can have the wrong sign beside a defect: in our first 450 or so defects, r²SCAN's hole added 0.4 to 1.0 eV at a hydroxyl, and took 0.3 to 1.0 eV from a metal with trapped electrons, 0.2 ± 0.1 from a hydride's metal and 0.1 ± 0.2 from an O beside a vacancy. Beside a charged defect that was alone, with no free carriers, the shifts would be roughly 0.2 eV higher for each positive charge and lower for each negative one, which can be 100% of them, and that isn't added. The few drawn atoms leave the zero of the shifts with a hole unsure by about 0.04 eV, or 8% of a shift of 0.5 eV. In five defects' cells, a cutoff of 600 eV or four k-points moved r²SCAN's shifts by at most 0.01 eV, or 2% of their mean size. Between gases, such shifts were within about 5% of those of PySCF with all electrons, though each metal had only two or three gases. No larger cell was tried, and no second code has repeated a film.", "lab_check": "Against hydroxyls' measured O 1s shifts in eight crystalline hydroxides and oxyhydroxides, r²SCAN's were 14% (0.16 eV) off on average, mostly too small, which passes our bar of 25%. LAK's and HSE06's were 12% off. In amorphous InGaZnO₄, ZnGa₂O₄ and ZnAl₂O₄, seven separations of O 1s from a metal's line, less the same in that metal's own oxide, were 92% (0.23 eV) off in r²SCAN, which misses that bar, though the sources themselves scatter by 0.1 to 0.3 eV. The shifts of metal–metal bonds in GaSe and InSe had the right sign and were 33% too small, but are too few for a test. No shift at a vacancy or a hydride was checked.", "series": "XPS shifts: added H atoms in amorphous In₂O₃", "cell": {"name": "cell 7, site 78, from a search of the whole cell", "atoms_with_no_defect": "In72 O108", "side_Å": 13.59, "film's_density_g/cm³": 6.77}, "charge": "−1", "hydrogen_is": "a hydroxyl", "atoms_within_4_Å_of_the_defect_or_described_below,_by_their_numbers_in_this_cell,_xyz_in_Å": "H 180: 0.00 0.00 0.00; O 95: 0.57 0.13 -0.77; O 109: 1.02 0.76 1.87; O 78: -1.92 1.51 -0.06; In 28: 2.57 -0.17 0.27; In 3: -0.40 2.11 -1.60; In 68: -0.55 2.22 1.51; O 127: -2.42 -1.07 0.85; In 44: -2.64 -0.24 -1.16; O 74: -1.39 -2.14 -1.39; In 53: -1.04 -2.67 0.68; In 15: 0.62 -2.04 -2.18; O 114: 2.07 -2.17 -0.59; O 160: 0.57 3.12 -0.11; O 179: 0.36 -2.31 2.29; O 97: -1.55 0.75 -2.86; O 90: 3.29 1.27 -1.13; In 40: 1.36 -0.75 3.37; O 154: -2.10 1.50 2.82; O 88: 2.95 -1.45 2.03; O 107: 0.94 1.84 -3.27; In 63: 0.28 0.01 -3.98", "about_this_form": ["Unlike most, this form came from a search of the whole cell, and its H lies within 3.5 Å of the site.", "Its H is bonded as at charge +1, and metals nearby trap the two further electrons. Except in Ga-rich films with no In, such forms nearly always lie over their site's form at +1 in HSE06, even with the Fermi level at the conduction edge.", "The film doesn't go back once this defect is undone, so its changes include a lasting rearrangement."], "atoms": [{"line": "O 1s of atom 95", "is": "a hydroxyl's O", "neighbours_(and_how_many_O_each_metal_has)": "In at 2.28 Å (7 O), In at 2.35 Å (6 O), In at 2.58 Å (4 O); H at 0.967 Å", "from_the_defect_Å": 0.97, "in_the_perfect_film": "In at 2.00 Å (4 O), In at 2.06 Å (5 O), In at 2.22 Å (5 O)", "moved_from_there_Å": 3.47, "initial-state_shift_in_r²SCAN_eV": 0.12, "of_which_the_change_from_the_perfect_film_eV": 0.52, "shift_with_the_hole_eV": {"r²SCAN": 0.79, "LAK": 0.93, "HSE06": 0.73}}, {"line": "In 3d of atom 63", "is": "a metal with a share of the trapped electrons", "neighbours": "O at 2.07, 2.15 and 2.27 Å; nearest metal In at 2.75 Å", "from_the_defect_Å": 3.99, "in_the_perfect_film": "O at 2.02, 2.06, 2.13, 2.18 and 2.38 Å; nearest metal In at 3.18 Å", "moved_from_there_Å": 0.81, "s_electrons_gained_in_r²SCAN": 0.13, "initial-state_shift_in_r²SCAN_eV": 0.43, "of_which_the_change_from_the_perfect_film_eV": 0.2, "shift_with_the_hole_eV": {"r²SCAN": -0.1, "LAK": -0.13, "HSE06": -0.14}}, {"line": "In 3d of atom 15", "is": "a metal with a share of the trapped electrons", "neighbours": "O at 2.10, 2.16, 2.16 and 2.58 Å; nearest metal In at 2.75 Å", "from_the_defect_Å": 3.05, "in_the_perfect_film": "O at 2.00, 2.04, 2.10 and 2.12 Å; nearest metal In at 3.37 Å", "moved_from_there_Å": 0.22, "s_electrons_gained_in_r²SCAN": 0.09, "initial-state_shift_in_r²SCAN_eV": 0.2, "of_which_the_change_from_the_perfect_film_eV": 0.18, "shift_with_the_hole_eV": {"r²SCAN": -0.34, "LAK": -0.37, "HSE06": -0.41}}], "other_atoms_within_4_Å": {"columns": "the atom (and its neighbours), its distance from the defect in Å, its initial-state shift in r²SCAN, and the change in that from the perfect film, in eV", "rows": ["O 109 (In4) 2.26 -0.18 -0.24", "O 78 (In4) 2.44 -0.34 -0.31", "In 28 (7 O, was 6 O) 2.59 -0.01 0.06", "In 3 (6 O, was 5 O) 2.68 -0.51 -0.23", "In 68 (6 O) 2.74 -0.18 -0.15", "O 127 (In3) 2.78 -0.46 -0.11", "In 44 (6 O) 2.89 0.01 -0.11", "O 74 (In4) 2.91 -0.02 -0.32", "In 53 (5 O) 2.94 0.06 -0.02", "O 114 (In4, was In3) 3.06 0.05 -0.37", "O 160 (In3) 3.17 -0.47 -0.20", "O 179 (In4) 3.27 -0.01 0.07", "O 97 (In4) 3.34 -0.05 -0.21", "O 90 (In4) 3.71 -0.27 -0.15", "In 40 (6 O) 3.71 -0.41 0.15", "O 154 (In4) 3.82 0.37 -0.07", "O 88 (In4) 3.86 -0.35 -0.10", "O 107 (In3) 3.87 -0.41 -0.17"]}, "initial-state_shifts_in_r²SCAN_of_the_cell's_107_O_other_than_a_hydroxyl's": {"mean_change_from_the_perfect_film_of_the_12_within_4_Å_eV": -0.18, "greatest_eV": {"here": 0.92, "at_the_same_sites_in_the_perfect_film": 0.82}, "number_over_+0.8_eV": {"here": 1, "at_the_same_sites_in_the_perfect_film": 1}}, "rough_addition_to_the_shifts_beside_the_defect_if_it_were_alone,_with_no_background_or_free_carriers,_as_a_point_charge_in_the_film's_calculated_static_permittivity_eV": -0.16, "mean_seconds_for_one_hole_on_16_vCPUs,_with_the_last_two_starting_from_r²SCAN's_orbitals": {"the start in PBEsol": 283, "r²SCAN": 392, "LAK": 634, "HSE06": 2253}, "run_times": ["r²SCAN ground state, with core levels and field gradients, in VASP, 2 runs (180 to 181 atoms): 506 to 695 s each on 16 vCPUs (AMD EPYC, Intel Xeon).", "single points with a core hole in r²SCAN, then LAK, then HSE06, in VASP, 3 runs (181 atoms): 3,023 to 4,366 s each on 16 vCPUs (AMD EPYC, Intel Xeon).", "LAK ground state, with core levels and field gradients, in VASP (181 atoms): 640 s on 16 vCPUs (AMD EPYC).", "HSE06 ground state, with core levels and field gradients, in VASP (181 atoms): 2,500 s on 16 vCPUs (AMD EPYC)."]}